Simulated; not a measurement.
{"formula": "PbGa2ZrCl8", "space_group": "P2/m", "property": "one free layer's structure and bands, and the energy to peel it off the crystal", "method": {"name": "r²SCAN+rVV10, with HSE06 for the gap that is marked so", "program": "dft", "known_error": "In our tests its exfoliation energies lay within the wide scatter of measurements for three crystals and 35% under the one measurement for a fourth, the gaps of 11 monolayers were on average a fifth narrower than tunnelling spectra give on a substrate (which itself narrows them), and the ionisation energies of three dichalcogenides were within 0.15 eV of the usual values on a substrate, so that with the narrow gaps their affinities came out 0.4 to 0.6 eV too large, while wide-gap BN's ionisation energy was 1.5 eV too small. Those tests were all without HSE06."}, "notes": ["Energies are for each Å² that the layer has in the crystal.", "X lies along the layer's a, and Y along its b.", "The layer's other figures leave out spin–orbit coupling.", "The layer was relaxed with about 14 Å of vacuum between its images, keeping its symmetry, and wasn't tested for distortions or unstable vibrations.", "The space group and the ground state are the bulk crystal's, as are the sizes of the errors in the later notes, though their warnings about the method hold for the layer too.", "The remaining notes are on the crystal's structure and ground state.", "The gap of a halide in r²SCAN+rVV10 is typically 25 to 35% too narrow, by our tests."], "caution": "Some of these results are doubtful; see the notes after them.", "structure": {"free_layer": {"layer_group_in_its_standard_setting": "p2/m11", "cell": {"a": 8.15, "b": 7.769, "gamma": 90.0}, "columns": ["element", "x", "y", "height_Å"], "atoms": [["Pb", 0.0, 0.0, 0.0], ["Ga", 0.2493, 0.5, 0.0], ["Ga", 0.7507, 0.5, 0.0], ["Zr", 0.5, 0.0, 0.0], ["Cl", 0.5, 0.7537, -1.492], ["Cl", 0.2829, 0.1386, -1.417], ["Cl", 0.7171, 0.1386, -1.417], ["Cl", 0.0, 0.6689, -1.248], ["Cl", 0.0, 0.3311, 1.248], ["Cl", 0.2829, 0.8614, 1.417], ["Cl", 0.7171, 0.8614, 1.417], ["Cl", 0.5, 0.2463, 1.492]], "relaxed_in": "r²SCAN+rVV10"}, "bulk_crystal": {"cell": {"a": 6.732, "b": 8.212, "c": 6.426, "beta": 93.48}, "sites": [["Pb", "1a", 0, 0, 0], ["Ga", "2l", 0.5, 0.247, 0.5], ["Zr", "1b", 0, 0.5, 0], ["Cl", "2m", 0.2528, 0, 0.3731], ["Cl", "2n", 0.1857, 0.5, 0.334], ["Cl", "4o", 0.227, 0.2824, 0.8764]], "relaxed_in": "r²SCAN+rVV10", "starting_structure": "a calculated one from the Alexandria database"}}, "values": {"exfoliation_energy_meV_per_Å2": null, "exfoliation_energy_without_relaxing_the_layer_meV_per_Å2": 13.7, "layer_band_gap_eV": null, "layer_spacing_in_the_crystal_Å": 4.79, "shortest_contact_between_layers_Å": 3.14}, "ground_state": {"method": "r²SCAN+rVV10", "program": "dft", "energy_above_hull_meV_per_atom": 100, "magnetic_order": "none"}, "notes_on_the_results": {"notes": ["The state of the free layer is in doubt, since its cell was still changing at our limit on its steps. So the relaxed layer's figures are unreliable, and none is given as a value. Its structure is given as its runs left it.", "The layer changes its shape when it's freed, with atoms moving by up to 0.8 Å.", "By an estimate from runs of rigid layers, the crystal would gain 0.5 meV/Å² by sliding its layers to another stacking.", "The layer's gap comes out indirect, with its valence top at Γ and its conduction bottom at X, but by under 0.1 eV, too little for the method to settle.", "In HSE06, by the DFT code, at the same positions and without spin–orbit coupling, the layer's gap is 2.98 eV, direct or nearly so. The crystal's gap in HSE06 is 2.73 eV.", "In the DFT code's r²SCAN+rVV10, the layer's gap is 2.28 eV with spin–orbit coupling and 2.37 eV without.", "The shortest contact between the crystal's layers is Ga–Cl, which may be partly a chemical bond, unlike those in the van der Waals crystals of our tests."]}, "run_times": {"this_property": ["r²SCAN+rVV10 single point, 6 runs (12 atoms): from 8 s to 24 s (both of those: 54 k-points) on 4 vCPUs (Intel Xeon), summing to 91 s.", "r²SCAN+rVV10 single point, 5 runs (12 atoms, 54 k-points): 5 to 9 s each on 16 vCPUs (Intel Xeon), summing to 34 s.", "r²SCAN+rVV10 relaxation in a fixed cell, 11 runs (12 atoms, 9 k-points, cell with vacuum): from 9 s to 17 s (both of those: 5 steps) on 16 vCPUs (Intel Xeon), summing to 2.4 min.", "r²SCAN+rVV10 single point with band energies, 4 runs (12 atoms, cell with vacuum): from 9 s (8 k-points, bands at 29 k-points) to 31 s (9 k-points, bands at 57 k-points) on 16 vCPUs (Intel Xeon), summing to 79 s.", "HSE06 single point with band energies (12 atoms, 9 k-points, bands at 7 k-points, cell with vacuum): 31 s on 32 vCPUs (Intel Xeon).", "HSE06 single point with band energies (12 atoms, 36 k-points, bands at 4 k-points): 30 s on 16 vCPUs (Intel Xeon).", "r²SCAN+rVV10+SOC single point with band energies (12 atoms, 9 k-points, bands at 12 k-points, cell with vacuum): 41 s on 16 vCPUs (Intel Xeon).", "Together these used 1.8 vCPU-hours."]}}